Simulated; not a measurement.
{"formula": "La2MnGe4", "space_group": "Amm2", "property": "magnetic moments under pressure", "method": {"name": "r²SCAN, from cells of slightly less and more volume with the shape and atoms relaxed, at 0 K", "program": "dft", "known_error": "In our tests of r²SCAN on three strongly magnetic metals, the net moment's fall with pressure was within 12% of the measured one in two of them, but three times too small in YFe₂, and in 29 crystals whose d ln m/d ln V was 1 or more, another meta-GGA found no magnetic order in half, and typically differed by a factor of two in the rest."}, "notes": ["The remaining notes are on the crystal's structure and ground state.", "r²SCAN can give a metal moments that are too large, or that the real one lacks, and can choose the wrong order."], "caution": "The crystal's structure or ground state is in some doubt; see the notes after the results.", "structure": {"cell": {"a": 4.2, "b": 4.406, "c": 17.355}, "sites": [["La", "2a", 0, 0, 0], ["La", "2b", 0.5, 0, 0.2123], ["Mn", "2a", 0, 0, 0.7942], ["Ge", "2a", 0, 0, 0.3638], ["Ge", "2a", 0, 0, 0.6492], ["Ge", "2b", 0.5, 0, 0.5632], ["Ge", "2b", 0.5, 0, 0.8668]], "relaxed_in": "r²SCAN", "starting_structure": "a calculated one, made by putting other elements into a structure from the Materials Project or the Crystallography Open Database and relaxing it with the learned potential PET-OMat"}, "values": {"log_moment_slope_with_log_volume": 0.45, "hydrostatic_bulk_modulus_GPa": 70.2}, "ground_state": {"method": "r²SCAN", "program": "dft", "energy_above_hull_meV_per_atom": 48, "magnetic_order": "antiferromagnetic"}, "notes_on_the_results": {"notes": ["With 2% less and more volume (steps of 0.02 in ln V), and the shape and atoms relaxed, in the same magnetic order, the pressure changes by +1.46 and −1.34 GPa, which is a bulk modulus of 70.2 GPa. Each 1% of volume changes a by 0.30%, b by 0.35% and c by 0.34%.", "The integral of the spin density's size, which is 0.62 μB per atom, changes by −0.91% when squeezed and by +0.89% when stretched, so d ln m/d ln V is 0.45.", "The remaining notes are on the crystal's structure and ground state.", "In its magnetic order, a distortion shifts atoms by up to 0.04 Å, which is averaged out in the structure that is given."]}, "run_times": {"this_property": ["r²SCAN relaxation in a fixed cell, 7 runs (14 atoms, 294 k-points, spin-polarised): from 96 s (2 steps) to 5.8 min (4 steps) on 16 vCPUs (Intel Xeon), summing to 24 min."]}}